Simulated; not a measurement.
{"formula": "Pb3MgCl8", "space_group": "R-3m", "property": "refractive index and optical absorption", "method": {"name": "r²SCAN+rVV10 by independent particles, moved to HSE06's gap, without excitons, local fields, phonons or spin–orbit coupling", "program": "dft", "known_error": "In our tests on 54 crystals with direct gaps over 1.2 eV, it missed the refractive index measured below the gap by 3% on average, while Abbe numbers were about a quarter too high, and absorption near the edge was often only half the measured."}, "notes": ["Local fields would lower the index and the absorption most for light polarised perpendicular to its layers. In our tests on four layered semiconductors, that index less the one within the layers was 0.2 to 0.6 too high, so a large birefringence may be half the real one, and a small one many times too small or of the wrong sign. If p, d or f levels of Pb form a band edge, spin–orbit coupling mixes them, which can brighten a weak or forbidden transition, though not one that parity forbids, and can shrink the spread between polarisations.", "The onsets share the error of HSE06's gap. In our tests on ten halides of Tl or Pb, HSE06 without spin–orbit coupling missed the measured gap by 0.3 eV on average, either way.", "In our tests on five halides of Tl or Pb, HSE06's gap with the coupling was 0.4 to 1.0 eV narrower than the measured one.", "Coordinates of k are in the reciprocal axes of the conventional cell.", "The remaining notes are on the crystal's structure and ground state.", "Without spin–orbit coupling, the gap in r²SCAN+rVV10 of a halide of Tl or Pb is typically about 10% too narrow.", "With spin–orbit coupling a gap in r²SCAN+rVV10 is usually too narrow, so it needn't be nearer the real one than the gap without."], "caution": "Some of these results are doubtful; see the notes after them.", "structure": {"cell": {"a": 8.358, "c": 17.096}, "sites": [["Pb", "9d", 0.5, 0, 0.5], ["Mg", "3b", 0, 0, 0.5], ["Cl", "6c", 0, 0, 0.2553], ["Cl", "18h", 0.1477, 0.8523, 0.5821]], "relaxed_in": "r²SCAN+rVV10", "starting_structure": "a calculated one from the Alexandria database"}, "values": {"refractive_index_at_long_wavelengths": 1.96, "electronic_permittivity": 3.85, "refractive_index_at_589_nm": 2.02, "refractive_index_at_589_nm_by_polarisation": {"across c": 2.06, "along c": 1.94}, "birefringence_at_long_wavelengths": 0.106, "birefringence_at_589_nm": 0.116, "abbe_number": 24, "onset_of_direct_absorption_at_1_per_μm_eV": 4.43, "onset_above_band_gap_eV": 0.26, "onset_of_direct_absorption_at_10_per_μm_eV": 5.04, "direct_absorption_at_589_nm_per_μm": 0, "efficiency_of_an_ideal_solar_cell_0.5_μm_thick_by_direct_absorption_percent": 0.0}, "ground_state": {"method": "r²SCAN+rVV10", "program": "dft", "energy_above_hull_meV_per_atom": 92, "magnetic_order": "none"}, "notes_on_the_results": {"notes": ["Every transition is moved up by 0.63 eV, which makes the least direct gap 4.30 eV, as in HSE06. The band gap in HSE06 is 4.18 eV, and without phonons nothing is absorbed between the two.", "The transition across r²SCAN+rVV10's least direct gap, at the zone-boundary point k = (0, 0, 1.5), is weak: its Kane energy 2|p|²/m is 0.41 eV, as a mean over polarisations (0.00 across c and 1.2 along c). The first transition at that point whose mean Kane energy is 1 eV or more lies 1.19 eV higher.", "Some polarisation reaches 1 per μm at 4.32 eV, and at 4.85 eV all of them do, a spread of 0.52 eV. By axis, it is first reached at 4.85 eV across c and 4.32 eV along c.", "Up to 11 eV, the mean ε₂, smoothed by 0.1 eV, has a peak of 9.3 at 6.6 eV.", "Spin–orbit coupling, which is left out, narrows the least direct gap by 0.46 eV, and may move the onsets by as much."]}, "run_times": {"this_property": ["HSE06 single point with band energies (12 atoms, 3×3×3 k-mesh, bands at 4 k-points): 26 s on 16 vCPUs (Intel Xeon).", "r²SCAN+rVV10 single point with independent-particle optics (12 atoms, 4×4×4 k-mesh, 116 bands, k·p interpolation between the k-points): 59 s on 4 vCPUs (Intel Xeon).", "r²SCAN+rVV10 single point with independent-particle optics (12 atoms, 4×4×4 k-mesh, 1 k-point for the optics, 30 empty bands): 42 s on 4 vCPUs (Intel Xeon).", "Together these used 14 vCPU-minutes."]}}